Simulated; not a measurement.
{"formula": "Ba3AlP3", "space_group": "Cmce", "property": "phonon spectrum", "method": {"name": "harmonic phonons by finite displacements in r²SCAN+rVV10", "program": "The DFT code for the forces and phonopy 4.13 for the interpolation, with our own scripts for the force constants and sums", "known_error": "In our tests of r²SCAN on insulators without moments, the highest optical frequency at Γ, without any longitudinal shift, was typically 1.3% from the measured one (91 crystals) and the entropy at 298 K 1.2% (62), with nine in ten within about 6 and 4%, but one soft polar mode was 30% too low."}, "notes": ["The force constants are from frozen waves at 6 distinct wavevectors, on a superlattice that is at least 13 Å across.", "The LO–TO splitting is from Born charges and ε∞ found by perturbation theory with r²SCAN.", "The optical frequencies at Γ are without the shift of the longitudinal modes.", "The sums over the modes are given whether or not the crystal survives to each temperature, and leave out anharmonicity and thermal expansion.", "An instability between the calculated wavevectors could be missed, as could a weak one to a uniform strain.", "The Debye temperature is that of a Debye spectrum with the same mean frequency, and can lie far from the usual one, which rests on the sound waves.", "The dispersion's lines are in the reciprocal axes of the conventional cell, and run from Γ up to the wave that doubles the primitive cell. A point with * is interpolated, which is least sure for the lowest branches, and can make a real mode imaginary. At ζ = 0 the longitudinal modes have their shift for that direction.", "Wavevectors q are in the reciprocal axes of the conventional cell."], "caution": "The crystal's structure or ground state is in some doubt; see the notes after the results.", "values": {"has_imaginary_modes": false, "highest_frequency_cm-1": 410, "optical_frequencies_at_gamma_cm-1": [35, 37, 38, 44, 55, 55, 56, 56, 65, 66, 67, 69, 70, 71, 72, 72, 74, 77, 78, 79, 85, 85, 87, 87, 87, 90, 93, 95, 99, 101, 102, 103, 104, 131, 134, 135, 136, 136, 137, 139, 145, 150, 152, 153, 157, 163, 164, 166, 173, 180, 193, 194, 197, 200, 201, 201, 202, 204, 206, 211, 219, 225, 231, 237, 244, 293, 299, 322, 324, 328, 329, 337, 338, 338, 343, 353, 360, 378, 390, 392, 403], "highest_longitudinal_frequency_at_gamma_cm-1": 410, "frequencies_at_zone_boundary_cm-1": {"q = (0, 0, 1/2)": [21, 21, 27, 27, 48, 48, 55, 55, 57, 57, 61, 61, 64, 64, 67, 67, 69, 69, 72, 72, 72, 72, 81, 81, 86, 86, 88, 88, 91, 91, 97, 97, 100, 100, 104, 104, 133, 133, 138, 138, 138, 138, 144, 144, 154, 154, 159, 159, 164, 164, 179, 179, 192, 192, 194, 194, 200, 200, 203, 203, 204, 204, 216, 216, 231, 231, 238, 238, 296, 296, 323, 323, 329, 329, 337, 337, 349, 349, 358, 358, 384, 384, 403, 403], "q = (1, 0, 0)": [29, 30, 30, 34, 51, 56, 57, 57, 58, 60, 62, 63, 63, 65, 68, 68, 70, 70, 72, 73, 74, 78, 79, 80, 81, 84, 89, 90, 90, 91, 91, 92, 93, 97, 100, 104, 130, 133, 137, 138, 141, 142, 143, 147, 150, 151, 152, 159, 160, 162, 167, 173, 180, 187, 196, 198, 199, 200, 204, 212, 217, 217, 224, 224, 227, 230, 234, 242, 292, 293, 324, 326, 327, 329, 336, 338, 338, 350, 361, 380, 388, 391, 393, 399], "q = (1, 0, 1/2)": [40, 40, 44, 44, 52, 52, 52, 52, 61, 61, 62, 62, 65, 65, 66, 66, 69, 69, 74, 74, 76, 76, 77, 77, 79, 79, 87, 87, 90, 90, 96, 96, 97, 97, 99, 99, 129, 129, 137, 137, 144, 144, 145, 145, 156, 156, 158, 158, 160, 160, 168, 168, 184, 184, 197, 197, 198, 198, 212, 212, 214, 214, 221, 221, 230, 230, 238, 238, 292, 292, 324, 324, 328, 328, 340, 340, 341, 341, 375, 375, 384, 384, 398, 398], "q = (1/2, 1/2, 0)": [43, 43, 50, 50, 54, 54, 57, 57, 58, 58, 61, 61, 64, 64, 66, 66, 69, 69, 73, 73, 76, 76, 82, 82, 85, 85, 87, 87, 89, 89, 94, 94, 105, 105, 108, 108, 135, 135, 138, 138, 147, 147, 154, 154, 157, 157, 159, 159, 163, 163, 176, 176, 187, 187, 199, 199, 205, 205, 207, 207, 212, 212, 226, 226, 237, 237, 238, 238, 298, 298, 326, 326, 330, 330, 337, 337, 345, 345, 353, 353, 381, 381, 400, 400], "q = (1/2, 1/2, 1/2)": [46, 46, 51, 51, 54, 54, 56, 56, 59, 59, 60, 60, 62, 62, 66, 66, 68, 68, 73, 73, 79, 79, 81, 81, 86, 86, 87, 87, 91, 91, 93, 93, 103, 103, 107, 107, 135, 135, 140, 140, 148, 148, 149, 149, 158, 158, 159, 159, 163, 163, 180, 180, 182, 182, 199, 199, 206, 206, 207, 207, 214, 214, 226, 226, 238, 238, 238, 238, 298, 298, 326, 326, 330, 330, 341, 341, 343, 343, 352, 352, 383, 383, 400, 400]}, "dispersion_cm-1": {"(ζ, 0, 0)": {"ζ = 0": [0, 0, 0, 35, 37, 38, 44, 55, 55, 56, 56, 65, 66, 67, 69, 70, 71, 72, 73, 74, 77, 78, 79, 85, 85, 87, 87, 87, 90, 93, 95, 99, 101, 103, 104, 105, 134, 135, 136, 136, 137, 139, 145, 150, 151, 153, 157, 161, 163, 163, 166, 173, 180, 193, 194, 197, 200, 201, 201, 204, 206, 211, 219, 221, 225, 231, 237, 244, 298, 299, 322, 324, 328, 329, 337, 338, 338, 343, 360, 378, 389, 390, 392, 403], "ζ = 1/2*": [16, 17, 36, 37, 40, 47, 49, 52, 54, 56, 60, 64, 65, 65, 68, 68, 68, 72, 73, 76, 77, 77, 81, 83, 85, 86, 89, 89, 89, 90, 92, 93, 100, 101, 102, 104, 133, 133, 137, 137, 139, 141, 144, 150, 150, 152, 153, 160, 163, 163, 166, 171, 180, 190, 194, 196, 200, 201, 205, 210, 211, 213, 220, 222, 226, 231, 235, 243, 295, 296, 323, 325, 328, 328, 336, 339, 339, 346, 360, 379, 388, 391, 392, 401], "ζ = 1": [29, 30, 30, 34, 51, 56, 57, 57, 58, 60, 62, 63, 63, 65, 68, 68, 70, 70, 72, 73, 74, 78, 79, 80, 81, 84, 89, 90, 90, 91, 91, 92, 93, 97, 100, 104, 130, 133, 137, 138, 141, 142, 143, 147, 150, 151, 152, 159, 160, 162, 167, 173, 180, 187, 196, 198, 199, 200, 204, 212, 217, 217, 224, 224, 227, 230, 234, 242, 292, 293, 324, 326, 327, 329, 336, 338, 338, 350, 361, 380, 388, 391, 393, 399]}, "(0, ζ, 0)": {"ζ = 0": [0, 0, 0, 35, 37, 38, 44, 55, 56, 56, 56, 65, 66, 67, 69, 70, 71, 72, 72, 74, 77, 78, 79, 85, 85, 87, 87, 87, 90, 93, 95, 99, 101, 102, 103, 104, 131, 135, 136, 136, 137, 139, 145, 150, 152, 153, 157, 161, 163, 166, 171, 180, 187, 194, 197, 200, 201, 201, 202, 204, 206, 210, 211, 219, 225, 231, 237, 246, 293, 299, 322, 324, 328, 329, 337, 338, 338, 343, 353, 374, 378, 390, 392, 410], "ζ = 1/2*": [42, 43, 51, 51, 52, 53, 57, 57, 58, 61, 61, 61, 62, 66, 67, 68, 68, 70, 70, 73, 75, 77, 80, 83, 84, 86, 87, 87, 88, 91, 92, 97, 103, 104, 106, 111, 134, 136, 137, 138, 145, 148, 154, 154, 157, 157, 159, 160, 161, 164, 175, 176, 183, 189, 200, 201, 202, 204, 210, 210, 212, 212, 225, 226, 234, 235, 240, 240, 297, 298, 325, 327, 330, 330, 337, 338, 346, 346, 350, 356, 380, 383, 400, 401], "ζ = 1": [29, 30, 30, 34, 51, 56, 57, 57, 58, 60, 62, 63, 63, 65, 68, 68, 70, 70, 72, 73, 74, 78, 79, 80, 81, 84, 89, 90, 90, 91, 91, 92, 93, 97, 100, 104, 130, 133, 137, 138, 141, 142, 143, 147, 150, 151, 152, 159, 160, 162, 167, 173, 180, 187, 196, 198, 199, 200, 204, 212, 217, 217, 224, 224, 227, 230, 234, 242, 292, 293, 324, 326, 327, 329, 336, 338, 338, 350, 361, 380, 388, 391, 393, 399]}, "(0, 0, ζ)": {"ζ = 0": [0, 0, 0, 35, 37, 38, 44, 55, 55, 56, 56, 65, 66, 68, 69, 70, 71, 72, 72, 74, 77, 78, 79, 85, 85, 87, 87, 87, 90, 93, 95, 99, 101, 102, 103, 104, 131, 134, 135, 136, 137, 139, 145, 145, 152, 153, 157, 163, 163, 166, 173, 180, 193, 194, 195, 197, 200, 201, 201, 202, 204, 206, 211, 219, 225, 232, 237, 244, 293, 299, 322, 324, 328, 329, 337, 338, 343, 353, 357, 360, 378, 390, 403, 403], "ζ = 1/4*": [11, 14, 29, 30, 36, 42, 48, 54, 56, 58, 60, 64, 65, 66, 69, 69, 69, 72, 73, 74, 75, 77, 77, 79, 85, 87, 88, 88, 90, 94, 94, 99, 101, 101, 102, 103, 131, 135, 136, 137, 138, 138, 144, 145, 151, 156, 156, 162, 164, 165, 175, 180, 193, 194, 194, 196, 200, 200, 200, 203, 204, 205, 212, 218, 227, 234, 235, 243, 294, 298, 322, 324, 328, 329, 337, 338, 345, 352, 358, 359, 380, 388, 403, 403], "ζ = 1/2": [21, 21, 27, 27, 48, 48, 55, 55, 57, 57, 61, 61, 64, 64, 67, 67, 69, 69, 72, 72, 72, 72, 81, 81, 86, 86, 88, 88, 91, 91, 97, 97, 100, 100, 104, 104, 133, 133, 138, 138, 138, 138, 144, 144, 154, 154, 159, 159, 164, 164, 179, 179, 192, 192, 194, 194, 200, 200, 203, 203, 204, 204, 216, 216, 231, 231, 238, 238, 296, 296, 323, 323, 329, 329, 337, 337, 349, 349, 358, 358, 384, 384, 403, 403]}}, "density_of_states": {"bin_width_cm-1": 25, "percent_of_modes": [0, 5, 19, 15, 4, 9, 9, 6, 9, 5, 0, 2, 1, 9, 2, 4, 1]}, "mean_frequency_cm-1": 166, "mean_frequency_by_element_cm-1": {"Ba": 80, "Al": 293, "P": 210}, "debye_temperature_of_the_mean_frequency_K": 319, "widest_gap_cm-1": 46, "branch_groups": [{"branches": 36, "range_cm-1": [0, 114], "kinetic_energy_percent": {"Ba": 92}}, {"branches": 32, "range_cm-1": [128, 246], "kinetic_energy_percent": {"P": 80, "Al": 11}}, {"branches": 2, "range_cm-1": [292, 299], "kinetic_energy_percent": {"P": 99}}, {"branches": 14, "range_cm-1": [322, 410], "kinetic_energy_percent": {"Al": 56, "P": 43}}], "zero_point_energy_meV_per_atom": 30.9, "vibrational_free_energy_meV_per_atom": {"50 K": 30, "100 K": 25, "200 K": 3, "298 K": -30, "600 K": -174, "1000 K": -423}, "vibrational_entropy_J_per_K_mol_atoms": {"50 K": 5.6, "100 K": 14.3, "200 K": 27.6, "298 K": 36.6, "600 K": 53.3, "1000 K": 65.9}, "isochoric_heat_capacity_J_per_K_mol_atoms": {"50 K": 9.2, "100 K": 16.1, "200 K": 21.6, "298 K": 23.2, "600 K": 24.5, "1000 K": 24.8}, "isochoric_specific_heat_at_298_K_J_per_g_K": 0.306, "mean_on_site_force_constant_N_per_m": {"Ba": 62, "Al": 152, "P": 92}, "rms_displacement_along_one_axis_at_298_K_Å": {"Ba": 0.113, "Al": 0.099, "P": 0.111}, "rms_displacement_along_one_axis_at_0_K_Å": {"Ba": 0.042, "Al": 0.052, "P": 0.056}, "rms_displacement_by_axis_at_298_K_Å": {"Ba": {"a": 0.115, "b": 0.116, "c": 0.109}, "Al": {"a": 0.099, "b": 0.098, "c": 0.101}, "P": {"a": 0.107, "b": 0.116, "c": 0.109}}}, "structure": {"cell": {"a": 19.324, "b": 6.753, "c": 12.98}, "sites": [["Ba", "8f", 0, 0.1619, 0.1561], ["Ba", "16g", 0.1759, 0.1831, 0.8699], ["Al", "8d", 0.4183, 0, 0], ["P", "8f", 0, 0.2032, 0.4081], ["P", "16g", 0.155, 0.1849, 0.6172]], "relaxed_in": "r²SCAN+rVV10", "starting_structure": "a measured one from the Crystallography Open Database"}, "ground_state": {"method": "r²SCAN+rVV10", "program": "dft", "energy_above_hull_meV_per_atom": 0, "magnetic_order": "none"}, "notes_on_the_results": {"notes": ["The zone's boundary is listed only where a wave doubles the cell. The softest mode there has 79% of its kinetic energy on Ba and 17% on P, and moves the atoms mostly along a.", "The remaining notes are on the crystal's structure and ground state.", "At its size, the gap in r²SCAN+rVV10 is typically 20 to 40% too narrow, by our tests, and can be under half the real one."]}, "run_times": {"this_property": ["r²SCAN+rVV10 single point, 103 runs: from 33 s (28 atoms, 96 k-points) to 3.6 min (56 atoms, 48 k-points) on 16 vCPUs (AMD EPYC), summing to 3.2 h.", "r²SCAN DFPT permittivity and Born charges with their ground state (28 atoms, 45 k-points, further k-points of its own for the field's response): 2.0 min on 16 vCPUs (AMD EPYC).", "phonopy, phonon spectrum and thermal properties from given force constants (28 atoms): 7 s on 4 vCPUs (AMD EPYC).", "phonopy, phonon density of states from given force constants (28 atoms): 3 s on 4 vCPUs (AMD EPYC).", "phonopy, phonon dispersion from given force constants (28 atoms): 2 s on 4 vCPUs (AMD EPYC).", "Together these used 52 vCPU-hours."]}}